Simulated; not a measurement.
{"formula": "Cd3In2F8", "space_group": "C2/m", "property": "spin–orbit splittings at the band edges", "method": {"name": "r²SCAN with spin–orbit coupling", "program": "dft", "known_error": "In our tests on 11 semiconductors with no atom heavier than tellurium, r²SCAN's split-off energies were typically 5% under the measured ones (in Carrier and Wei, arXiv:cond-mat/0403409), while its gaps are usually too narrow, and its spin splittings have had only one test against measurement (Sakano et al., arXiv:1205.3005)."}, "notes": ["The bands, and so the gap, were made self-consistent with spin–orbit coupling, with no atom moved.", "The crystal has an inversion, which with time reversal keeps every level twofold, so no band's spins are split.", "Coordinates of k are in the reciprocal axes of the conventional cell.", "The remaining notes are on the crystal's structure and ground state.", "The gap of a halide in r²SCAN+rVV10 is typically 25 to 35% too narrow, by our tests."], "values": {"r²SCAN_gap_without_the_coupling_eV": 1.9, "r²SCAN_gap_with_the_coupling_eV": 1.9, "valence_top_at": "near k = (0.25, 0, 0.21)", "conduction_bottom_at": "zone-boundary point k = (1, 0, 0)", "valence_spin_splitting_meV": 0, "valence_spin_splitting_coefficient_α_eV_Å": 0, "conduction_spin_splitting_meV": 0, "conduction_spin_splitting_coefficient_α_eV_Å": 0}, "structure": {"cell": {"a": 13.343, "b": 6.723, "c": 5.83, "beta": 109.74}, "sites": [["Cd", "2a", 0, 0, 0], ["Cd", "4h", 0, 0.2589, 0.5], ["In", "4i", 0.3026, 0, 0.8478], ["F", "4i", 0.0846, 0, 0.4002], ["F", "4i", 0.402, 0, 0.5778], ["F", "8j", 0.0871, 0.2522, 0.9007]], "relaxed_in": "r²SCAN+rVV10", "starting_structure": "a calculated one from the Alexandria database"}, "ground_state": {"method": "r²SCAN+rVV10", "program": "dft", "energy_above_hull_meV_per_atom": 127, "magnetic_order": "none"}, "notes_on_the_results": {"notes": ["Without the coupling, neither edge is a threefold level that lies clear of the other bands, so no split-off energy is given."]}, "run_times": {"this_property": ["r²SCAN single point, 2 runs (13 atoms): 12 s (48 k-points) and 41 s (160 k-points) on 4 vCPUs (Intel Xeon).", "r²SCAN single point with band energies (13 atoms, 48 k-points, bands at 84 k-points): 12 s on 16 vCPUs (Intel Xeon).", "r²SCAN single point with band energies (13 atoms, 48 k-points, bands at 16 k-points): 8 s on 4 vCPUs (Intel Xeon).", "r²SCAN+SOC single point with band energies (13 atoms, 48 k-points, with a search for the band edges over many further k-points): 13 s on 16 vCPUs (Intel Xeon).", "Together these used 11 vCPU-minutes."]}}